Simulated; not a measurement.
{"material": "Tl(0001) on Ta-ended TaN(0001) (ε-TaN structure)", "family": "metal films on conducting carbides and nitrides", "design": {"metal": "Tl(0001)", "substrate": "epsilon-TaN(0001):Ta"}, "interface": "Tl(0001) on Ta-ended TaN(0001) (ε-TaN structure)", "metal_structure": "hcp", "model": "A clean film on a clean face, at 0 K. It is strained to a common cell with at least six of its atoms to a layer, and never to a smaller one or a multiple of that, even where the two lattices match, so it usually meets the face at many different sites. The work of adhesion is the work to part them, or twice the metal's surface energy if that is less. The contact angle follows from it by the Young–Dupré equation.", "method": "r²SCAN+rVV10 with PAW at 450 eV, in the DFT code. The learned potential PET-MAD searched for the face's reconstruction and the film's placing, and DFT relaxed the lowest that it found, with the ceramic's lower half held and the film's outer layers rigid. There is no dipole correction. Each material's crystal and surface energy, and an insulator's band edges, were calculated once beforehand, and aren't among this design's timed runs.", "check_against_measurements": {"summary": "The work of adhesion was compared with published wetting, mostly read at second hand (Samsonov 1980, Xiao 1996, Nicholas 1998, Frage 2002, and others). Nearly all is of liquid drops, whose works were divided by 0.78, the median ratio of the liquids' measured tensions to the calculated surface energies. Only six pairs on these crystals were scored, too few for a verdict. Changes between Ag, Cu, Co and Ni on TiN were 0.89 J/m² off, against 1.68 for predicting none. The one change of substrate was 2.7 J/m² off, against a single doubtful angle for Co on ZrN, so the least change is supported only for a change of metal. On TiN and TiC, Ag, Cu, Co and Sn came out 0.5 to 1.2 J/m² too high. Pairs that reacted in the laboratory or were disputed were left out, though some are allowed here, such as Co on TiC. The angle was not scored, and the height is unchecked. Those six are all on the rock salt structure. Two that were found later, Cu on Mo₂C and Ag on Ti₂SnC, were missed by 0.1 and 0.2 J/m². The second was calculated to wet fully, so its value is just twice silver's surface energy. The other structures are unchecked, as are films of Sb, Bi and compounds.", "properties": {"work of adhesion": {"bar": "missed, with an error in a change of 1.30 J/m² where at most 0.45 was allowed, on 4 independent changes where 8 were needed", "least_change_taken_as_resolved": "1.5 J/m²"}}}, "warnings": ["This face's ending names its highest atoms, or an ionic crystal's highest cation, which needn't make up its whole outer plane."], "caution": "Some of these results are doubtful; see the notes after them.", "work_of_adhesion_J_per_m2": 0.94, "work_to_part_J_per_m2": 2.89, "work_to_part_before_sides_relax_J_per_m2": 3.15, "work_to_part_by_PET_MAD_J_per_m2": 2.57, "given_back_as_sides_relax_J_per_m2": {"film": 0.25, "ceramic": 0.01}, "contact_angle_degrees": 0, "metal_surface_energy_J_per_m2": 0.47, "ceramic_surface_energy_mean_of_both_faces_J_per_m2": 3.96, "first_layer_above_highest_ceramic_atom_angstrom": 2.19, "first_layer_to_nearest_ceramic_atom": {"Tl–Ta": {"least_angstrom": 2.9, "mean_angstrom": 2.95, "film_atoms": 9, "film_atoms_near_the_least": 9, "near_means_within_angstrom": 0.35}, "Tl–N": {"least_angstrom": 3.37, "mean_angstrom": 3.9, "film_atoms": 9, "film_atoms_near_the_least": 4, "near_means_within_angstrom": 0.35}}, "in_the_top_angstrom_of_a_cell_of_the_bare_face": "2 Ta", "area_angstrom2": 93.3, "film_principal_strains": [-0.0085, -0.0085], "angle_as_laid_between_film_shortest_in_plane_bond_and_face_shortest_repeat_degrees": 0.0, "k_mesh": [3, 3, 1], "crystals": ["TaN is indexed in P-62m, with a = 5.189 Å, c = 2.904 Å, as DFT relaxed it. It started from the Crystallography Open Database's entry 2106407, which PET-MAD relaxed first."], "structure_relaxed_by_PET_MAD": {"cell_angstrom": [[10.378, 0.0, 0.0], [-5.189, 8.988, 0.0], [0.0, 0.0, 28.989]], "elements": ["Ta", "Ta", "Ta", "Ta", "N", "N", "N", "N", "N", "N", "N", "N", "N", "N", "N", "N", "Ta", "Ta", "Ta", "Ta", "Ta", "Ta", "Ta", "Ta", "Ta", "Ta", "Ta", "Ta", "N", "N", "N", "N", "N", "N", "N", "N", "N", "N", "N", "N", "Ta", "Ta", "Ta", "Ta", "Ta", "Ta", "Ta", "Ta", "Ta", "Ta", "Ta", "Ta", "N", "N", "N", "N", "N", "N", "N", "N", "N", "N", "N", "N", "Ta", "Ta", "Ta", "Ta", "Ta", "Ta", "Ta", "Ta", "Tl", "Tl", "Tl", "Tl", "Tl", "Tl", "Tl", "Tl", "Tl", "Tl", "Tl", "Tl", "Tl", "Tl", "Tl", "Tl", "Tl", "Tl", "Tl", "Tl", "Tl", "Tl", "Tl", "Tl", "Tl", "Tl", "Tl", "Tl", "Tl", "Tl", "Tl", "Tl", "Tl", "Tl", "Tl", "Tl"], "positions_angstrom": [[5.189, 8.987, 5.5], [7.783, 4.494, 5.5], [-0.0, 8.987, 5.5], [2.594, 4.494, 5.5], [-3.256, 8.987, 5.515], [-0.662, 4.494, 5.515], [1.933, 8.987, 5.515], [4.527, 4.494, 5.515], [1.628, 2.819, 5.515], [-0.967, 7.313, 5.515], [6.816, 2.819, 5.515], [4.222, 7.313, 5.515], [9.411, 1.674, 5.515], [6.817, 6.168, 5.515], [4.222, 1.674, 5.515], [1.628, 6.168, 5.515], [-0.0, 2.996, 6.701], [-2.595, 7.49, 6.701], [5.189, 2.996, 6.701], [2.594, 7.49, 6.701], [2.594, 1.498, 6.701], [-0.0, 5.992, 6.701], [7.783, 1.498, 6.701], [5.189, 5.992, 6.701], [0.0, 0.0, 8.281], [-2.594, 4.494, 8.281], [5.189, 0.0, 8.281], [2.594, 4.494, 8.281], [2.038, 0.0, 8.281], [-0.557, 4.494, 8.281], [7.227, 0.0, 8.281], [4.632, 4.494, 8.281], [1.576, 2.729, 8.281], [-1.019, 7.223, 8.281], [6.765, 2.729, 8.281], [4.17, 7.223, 8.281], [-1.019, 1.765, 8.281], [-3.613, 6.259, 8.281], [4.17, 1.765, 8.281], [1.576, 6.259, 8.281], [-0.002, 2.998, 9.73], [-2.592, 7.488, 9.733], [5.187, 2.996, 9.699], [2.59, 7.487, 9.733], [2.59, 1.495, 9.714], [-0.001, 5.992, 9.747], [7.786, 1.496, 9.712], [5.188, 5.998, 9.717], [5.191, 8.988, 11.267], [7.783, 4.49, 11.241], [-0.006, 8.987, 11.244], [2.596, 4.496, 11.244], [-3.16, 8.989, 11.204], [-0.561, 4.496, 11.231], [2.029, 8.986, 11.182], [4.626, 4.495, 11.148], [1.574, 2.739, 11.176], [-1.018, 7.224, 11.235], [6.76, 2.739, 11.136], [4.174, 7.234, 11.206], [9.362, 1.754, 11.201], [6.771, 6.253, 11.187], [4.177, 1.761, 11.143], [1.574, 6.252, 11.239], [0.003, 2.978, 12.617], [-2.616, 7.488, 12.627], [5.188, 2.994, 12.563], [2.599, 7.501, 12.625], [2.617, 1.521, 12.574], [-0.005, 5.988, 12.667], [7.743, 1.518, 12.572], [5.188, 5.963, 12.581], [3.726, 9.727, 15.012], [7.314, 4.17, 14.337], [10.42, 9.522, 14.329], [5.197, 6.819, 15.294], [13.426, 4.113, 14.344], [6.849, 9.714, 15.126], [12.056, 6.855, 15.342], [10.354, 3.964, 15.358], [8.772, 6.894, 15.338], [5.231, 10.55, 17.891], [8.543, 4.501, 17.889], [1.707, 10.495, 17.458], [6.967, 7.569, 17.966], [5.252, 4.516, 17.707], [8.792, 10.503, 17.591], [3.499, 7.578, 17.968], [12.323, 4.488, 17.822], [10.429, 7.492, 18.038], [3.482, 9.398, 20.731], [6.942, 3.406, 20.731], [10.401, 9.398, 20.731], [5.212, 6.402, 20.731], [13.86, 3.406, 20.731], [6.942, 9.398, 20.731], [12.131, 6.402, 20.731], [10.401, 3.406, 20.731], [8.672, 6.402, 20.731], [5.212, 10.397, 23.489], [8.672, 4.405, 23.489], [1.753, 10.397, 23.489], [6.942, 7.401, 23.489], [5.212, 4.405, 23.489], [8.672, 10.397, 23.489], [3.482, 7.401, 23.489], [12.131, 4.405, 23.489], [10.401, 7.401, 23.489]]}, "structure_relaxed_by_DFT": {"cell_angstrom": [[10.378, 0.0, 0.0], [-5.189, 8.988, 0.0], [0.0, 0.0, 28.989]], "elements": ["Ta", "Ta", "Ta", "Ta", "N", "N", "N", "N", "N", "N", "N", "N", "N", "N", "N", "N", "Ta", "Ta", "Ta", "Ta", "Ta", "Ta", "Ta", "Ta", "Ta", "Ta", "Ta", "Ta", "N", "N", "N", "N", "N", "N", "N", "N", "N", "N", "N", "N", "Ta", "Ta", "Ta", "Ta", "Ta", "Ta", "Ta", "Ta", "Ta", "Ta", "Ta", "Ta", "N", "N", "N", "N", "N", "N", "N", "N", "N", "N", "N", "N", "Ta", "Ta", "Ta", "Ta", "Ta", "Ta", "Ta", "Ta", "Tl", "Tl", "Tl", "Tl", "Tl", "Tl", "Tl", "Tl", "Tl", "Tl", "Tl", "Tl", "Tl", "Tl", "Tl", "Tl", "Tl", "Tl", "Tl", "Tl", "Tl", "Tl", "Tl", "Tl", "Tl", "Tl", "Tl", "Tl", "Tl", "Tl", "Tl", "Tl", "Tl", "Tl", "Tl", "Tl"], "positions_angstrom": [[5.189, 8.987, 5.5], [7.783, 4.494, 5.5], [-0.0, 8.987, 5.5], [2.594, 4.494, 5.5], [-3.256, 8.987, 5.515], [-0.662, 4.494, 5.515], [1.933, 8.987, 5.515], [4.527, 4.494, 5.515], [1.628, 2.819, 5.515], [-0.967, 7.313, 5.515], [6.816, 2.819, 5.515], [4.222, 7.313, 5.515], [9.411, 1.674, 5.515], [6.817, 6.168, 5.515], [4.222, 1.674, 5.515], [1.628, 6.168, 5.515], [-0.0, 2.996, 6.701], [-2.595, 7.49, 6.701], [5.189, 2.996, 6.701], [2.594, 7.49, 6.701], [2.594, 1.498, 6.701], [-0.0, 5.992, 6.701], [7.783, 1.498, 6.701], [5.189, 5.992, 6.701], [0.0, 0.0, 8.281], [-2.594, 4.494, 8.281], [5.189, 0.0, 8.281], [2.594, 4.494, 8.281], [2.038, 0.0, 8.281], [-0.557, 4.494, 8.281], [7.227, 0.0, 8.281], [4.632, 4.494, 8.281], [1.576, 2.729, 8.281], [-1.019, 7.223, 8.281], [6.765, 2.729, 8.281], [4.17, 7.223, 8.281], [-1.019, 1.765, 8.281], [-3.613, 6.259, 8.281], [4.17, 1.765, 8.281], [1.576, 6.259, 8.281], [0.003, 3.0, 9.708], [-2.593, 7.489, 9.722], [5.189, 3.002, 9.695], [2.588, 7.488, 9.708], [2.595, 1.494, 9.706], [-0.004, 5.995, 9.725], [7.787, 1.501, 9.7], [5.188, 5.998, 9.707], [5.194, 8.988, 11.183], [7.79, 4.502, 11.188], [-0.005, 8.985, 11.178], [2.59, 4.501, 11.202], [-3.151, 8.987, 11.179], [-0.554, 4.498, 11.184], [2.027, 8.996, 11.155], [4.624, 4.498, 11.15], [1.583, 2.734, 11.16], [-1.025, 7.223, 11.205], [6.771, 2.743, 11.134], [4.167, 7.232, 11.158], [9.359, 1.762, 11.152], [6.763, 6.26, 11.179], [4.178, 1.764, 11.142], [1.571, 6.26, 11.187], [0.01, 2.983, 12.58], [-2.618, 7.494, 12.626], [5.196, 2.999, 12.546], [2.592, 7.51, 12.584], [2.612, 1.502, 12.585], [0.002, 5.991, 12.63], [7.773, 1.516, 12.568], [5.17, 6.002, 12.589], [4.833, 9.232, 14.088], [7.519, 4.21, 14.134], [10.448, 9.351, 14.085], [5.618, 6.553, 15.422], [13.409, 4.244, 14.202], [7.476, 9.9, 15.451], [12.291, 6.936, 15.344], [10.518, 3.868, 15.343], [8.958, 6.812, 15.308], [5.263, 10.443, 17.796], [8.69, 4.412, 17.866], [2.296, 10.528, 16.086], [7.24, 7.634, 17.959], [5.499, 4.44, 17.828], [9.738, 10.403, 17.584], [3.678, 7.518, 17.95], [12.618, 4.262, 17.719], [10.634, 7.255, 18.006], [3.618, 9.37, 20.619], [7.077, 3.378, 20.619], [10.536, 9.37, 20.619], [5.348, 6.374, 20.619], [13.996, 3.378, 20.619], [7.077, 9.37, 20.619], [12.266, 6.374, 20.619], [10.536, 3.378, 20.619], [8.807, 6.374, 20.619], [5.348, 10.368, 23.377], [8.807, 4.377, 23.377], [1.888, 10.368, 23.377], [7.077, 7.373, 23.377], [5.348, 4.377, 23.377], [8.807, 10.368, 23.377], [3.618, 7.373, 23.377], [12.266, 4.377, 23.377], [10.536, 7.373, 23.377]]}, "work_of_adhesion_is_capped": "The calculated work to part is larger than the metal's own work of cohesion, so the work of adhesion is the latter. The work to part is the interface's, and a margin of under about 0.1 J/m² doesn't settle which would break first.", "notes_on_the_results": {"warnings": ["The first layer's atoms have moved sideways against one another by 0.6 Å in rms, so that layer has turned or rearranged under the rest of the film, and the results are for that structure. In PET-MAD this placing takes 2.57 J/m² to part, against a median of 2.63 for all 16."]}, "run_times": ["search of a film's placings with PET-MAD (108 atoms): 56 s on 16 vCPUs (AMD EPYC).", "r²SCAN+rVV10 relaxation of a slab, 5 runs (36 to 108 atoms): 29 to 2,137 s each on 16 vCPUs (AMD EPYC, Intel Xeon)."]}